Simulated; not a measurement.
{"formula": "Ca2ZrSnO6", "space_group": "R3", "property": "infrared spectrum", "method": {"name": "r²SCAN, from the harmonic vibrations at Γ and the Born charges", "program": "dft", "known_error": "In our tests of r²SCAN on 200 measured infrared and Raman lines of 41 crystals, half of the frequencies were within 1.6% and nine in ten within 7%, soft ones worst, but no intensity was compared with a measurement."}, "notes": ["By symmetry, the optical modes are 9A + 9E, seen in both Raman and infrared spectra.", "Only a few kinds of bond are examined in naming a mode's motion, so it may also stretch others.", "The lines are at their harmonic, transverse frequencies. Stability away from Γ wasn't calculated. Intensities are areas, averaged over directions and for a mole of the formula as it's written. A relative one has the largest as 100. Brackets give the direction of the field that is absorbed. Only the main shares of the kinetic energy are given.", "The values leave out spin–orbit coupling.", "The remaining notes are on the crystal's structure and ground state.", "The gap in r²SCAN is typically 20 to 30% too narrow, by our tests."], "values": {"infrared_active_lines": 18, "strongest_line_cm-1": 343, "its_intensity_km_per_mol": 3143, "total_intensity_km_per_mol": 9628, "highest_polar_longitudinal_frequency_cm-1": 760, "lines": [{"frequency_cm-1": 168, "symmetry": "A (∥ c)", "relative_intensity": 2, "raman_active": true, "kinetic_energy": "Ca 84%"}, {"frequency_cm-1": 173, "symmetry": "E (⊥ c)", "relative_intensity": 2, "raman_active": true, "kinetic_energy": "O 79%, Ca 20%"}, {"frequency_cm-1": 176, "symmetry": "A (∥ c)", "relative_intensity": 20, "raman_active": true, "kinetic_energy": "Ca 73%, O 21%"}, {"frequency_cm-1": 208, "symmetry": "E (⊥ c)", "relative_intensity": 7, "raman_active": true, "kinetic_energy": "O 43%, Ca 42%"}, {"frequency_cm-1": 239, "symmetry": "E (⊥ c)", "relative_intensity": 29, "raman_active": true, "kinetic_energy": "O 33%, Sn 27%, Ca 22%"}, {"frequency_cm-1": 246, "symmetry": "E (⊥ c)", "relative_intensity": 5, "raman_active": true, "kinetic_energy": "Ca 54%, O 29%"}, {"frequency_cm-1": 255, "symmetry": "A (∥ c)", "relative_intensity": 36, "raman_active": true, "kinetic_energy": "O 58%, Sn 26%"}, {"frequency_cm-1": 290, "symmetry": "A (∥ c)", "relative_intensity": 0, "raman_active": true, "kinetic_energy": "Zr 52%, Sn 26%"}, {"frequency_cm-1": 295, "symmetry": "E (⊥ c)", "relative_intensity": 4, "raman_active": true, "kinetic_energy": "Ca 33%, Zr 28%, O 24%"}, {"frequency_cm-1": 325, "symmetry": "A (∥ c)", "relative_intensity": 3, "raman_active": true, "kinetic_energy": "O 98%"}, {"frequency_cm-1": 343, "symmetry": "E (⊥ c)", "relative_intensity": 100, "raman_active": true, "kinetic_energy": "O 73%"}, {"frequency_cm-1": 353, "symmetry": "A (∥ c)", "relative_intensity": 0, "raman_active": true, "kinetic_energy": "O 90%"}, {"frequency_cm-1": 421, "symmetry": "A (∥ c)", "relative_intensity": 0, "raman_active": true, "kinetic_energy": "O 98%"}, {"frequency_cm-1": 432, "symmetry": "E (⊥ c)", "relative_intensity": 1, "raman_active": true, "kinetic_energy": "O 100%"}, {"frequency_cm-1": 532, "symmetry": "E (⊥ c)", "relative_intensity": 9, "raman_active": true, "kinetic_energy": "O 98%", "motion": "stretches Sn–O and Zr–O"}, {"frequency_cm-1": 567, "symmetry": "A (∥ c)", "relative_intensity": 36, "raman_active": true, "kinetic_energy": "O 96%", "motion": "stretches Sn–O and Zr–O"}, {"frequency_cm-1": 590, "symmetry": "E (⊥ c)", "relative_intensity": 52, "raman_active": true, "kinetic_energy": "O 97%", "motion": "stretches Sn–O and Zr–O"}, {"frequency_cm-1": 759, "symmetry": "A (∥ c)", "relative_intensity": 0, "raman_active": true, "kinetic_energy": "O 100%", "motion": "stretches Sn–O and Zr–O"}]}, "structure": {"cell": {"a": 5.631, "c": 14.148}, "sites": [["Ca", "3a", 0, 0, 0], ["Ca", "3a", 0, 0, 0.4991], ["Zr", "3a", 0, 0, 0.2274], ["Sn", "3a", 0, 0, 0.7259], ["O", "9b", 0.0771, 0.344, 0.799], ["O", "9b", 0.0805, 0.732, 0.3002]], "relaxed_in": "r²SCAN", "starting_structure": "a calculated one from the Alexandria database"}, "ground_state": {"method": "r²SCAN", "program": "dft", "energy_above_hull_meV_per_atom": 21, "magnetic_order": "none"}, "notes_on_the_results": {"notes": ["The Born charges, as means over directions and each element's atoms, are 2.41 for Ca, 5.33 for Zr, 4.52 for Sn and −2.44 for O. A line's dipole needn't follow from the mean Born charges, since their principal values run from −3.76 to −1.68 for O.", "The remaining notes are on the crystal's structure and ground state.", "The crystal lies 21 meV per atom above another structure of this formula, one from our own calculations in space group P2_1/c."]}, "run_times": {"this_property": ["r²SCAN DFPT Γ-point phonons, permittivity and Born charges with their ground state (10 atoms, 4×4×4 k-mesh, further k-points of its own for the field's response): 14 s on 16 vCPUs (AMD EPYC)."]}}